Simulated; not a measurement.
{"formula": "SrTeO3", "space_group": "R-3", "property": "spin–orbit splittings at the band edges", "method": {"name": "r²SCAN with spin–orbit coupling", "program": "dft", "known_error": "In our tests on 11 semiconductors with no atom heavier than tellurium, r²SCAN's split-off energies were typically 5% under the measured ones (in Carrier and Wei, arXiv:cond-mat/0403409), while its gaps are usually too narrow, and its spin splittings have had only one test against measurement (Sakano et al., arXiv:1205.3005)."}, "notes": ["The bands, and so the gap, were made self-consistent with spin–orbit coupling, with no atom moved.", "The crystal has an inversion, which with time reversal keeps every level twofold, so no band's spins are split.", "Coordinates of k are in the reciprocal axes of the conventional cell.", "The remaining notes are on the crystal's structure and ground state.", "The gap in r²SCAN+rVV10 is typically 20 to 30% too narrow, by our tests."], "caution": "The crystal's structure or ground state is in some doubt; see the notes after the results.", "structure": {"cell": {"a": 5.894, "c": 18.26}, "sites": [["Sr", "6c", 0, 0, 0.1612], ["Te", "6c", 0, 0, 0.3817], ["O", "18f", 0.01, 0.2898, 0.4277]], "relaxed_in": "r²SCAN+rVV10", "starting_structure": "a calculated one from the Open Quantum Materials Database"}, "values": {"r²SCAN_gap_without_the_coupling_eV": 3.87, "r²SCAN_gap_with_the_coupling_eV": 3.85, "valence_top_at": "zone-boundary point k = (0, 0, 1.5)", "conduction_bottom_at": "near k = (0.29, 0.29, 0.25)", "valence_spin_splitting_meV": 0, "valence_spin_splitting_coefficient_α_eV_Å": 0, "conduction_spin_splitting_meV": 0, "conduction_spin_splitting_coefficient_α_eV_Å": 0}, "ground_state": {"method": "r²SCAN+rVV10", "program": "dft", "energy_above_hull_meV_per_atom": 108, "magnetic_order": "none"}, "notes_on_the_results": {"notes": ["Without the coupling, neither edge is a threefold level that lies clear of the other bands, so no split-off energy is given.", "The remaining notes are on the crystal's structure and ground state.", "The crystal lies 108 meV per atom above another structure of this formula, one from the Materials Project in space group P2_1/c."]}, "run_times": {"this_property": ["r²SCAN single point, 2 runs (10 atoms): 6 s (4×4×4 k-mesh) and 9 s (200 k-points) on 4 vCPUs (Intel Xeon).", "r²SCAN single point with band energies, 2 runs (10 atoms, 4×4×4 k-mesh): 12 s (bands at 69 k-points) and 17 s (bands at 55 k-points) on 4 vCPUs (Intel Xeon).", "r²SCAN+SOC single point with band energies (10 atoms, 4×4×4 k-mesh, with a search for the band edges over many further k-points): 8 s on 16 vCPUs (Intel Xeon).", "Together these used 5.1 vCPU-minutes."]}}